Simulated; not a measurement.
{"formula": "Na2BeB2O5", "space_group": "C2/c", "property": "point defect", "of": {"defect": "B vacancy"}, "method": {"name": "r²SCAN supercell at one k-point, searched from several starting structures in PBEsol, corrected for its size, and set against HSE06's band edges", "program": "VASP 6.6.1, with our DFT code for the band edges and the permittivity, and pydefect 0.10.1 for the correction"}, "notes": ["Charges from +3 to −3 were calculated, in a supercell of 80 atoms whose images lie 9.7 Å apart. There, at one mean-value k-point, away from Γ, VASP relaxed 45 defect structures with PBEsol, and then, with r²SCAN, the best at each charge that the defect held. A relaxation stops, often at its first step in the second functional, once it is predicted to gain under 4 meV more in the first or 8 meV in the second, and that gain is counted. One that runs out of steps may have up to 50 meV left. The size correction (after Kumagai and Oba) uses a static permittivity of 4.6 to 6.1 by axis.", "At a charge of −1 or above, the vacancy's holes can bond the anions around it in many ways. So further starting structures brought those anions together, or moved one towards the empty site. The most promising new structures, if any, were also relaxed in r²SCAN, and count where it finds them clearly lower. A still lower one isn't ruled out.", "The remaining notes are on the crystal's structure and ground state.", "The gap in r²SCAN is typically 20 to 30% too narrow, by our tests."], "caution": "Some of these results are doubtful; see the notes after them.", "structure": {"cell": {"a": 5.782, "b": 8.143, "c": 8.868, "beta": 100.28}, "sites": [["Na", "8f", 0.0148, 0.1948, 0.0749], ["Be", "4e", 0, 0.7904, 0.25], ["B", "8f", 0.1652, 0.4928, 0.6768], ["O", "4e", 0, 0.4267, 0.25], ["O", "8f", 0.1559, 0.3277, 0.6588], ["O", "8f", 0.1697, 0.0888, 0.8722]], "relaxed_in": "r²SCAN", "starting_structure": "a measured one from the Crystallography Open Database"}, "values": {"host_band_gap_eV": 6.76, "stable_charges": [2, 1, 0, -1, -2, -3], "transition_levels": [{"charges": "+2/+1", "above_valence_band_eV": 0.3, "below_conduction_band_eV": 6.46}, {"charges": "+1/0", "above_valence_band_eV": 2.46, "below_conduction_band_eV": 4.3}, {"charges": "0/-1", "above_valence_band_eV": 3.18, "below_conduction_band_eV": 3.58}, {"charges": "-1/-2", "above_valence_band_eV": 4.19, "below_conduction_band_eV": 2.57}, {"charges": "-2/-3", "above_valence_band_eV": 4.94, "below_conduction_band_eV": 1.82}], "formation_energy_with_fermi_level_at_valence_band_top_eV": {"+2": 1.15, "+1": 1.46, "0": 3.92, "-1": 7.1, "-2": 11.29, "-3": 16.23}, "formation_energy_with_fermi_level_in_mid_gap_eV": 3.72, "growth_for_these_energies": {"favours_the_defect": "most", "chemical_potentials_from_elements_at_0_K_eV": {"B": -5.53}, "in_equilibrium_with": ["O₂ gas at 1000 K and 1 bar", "solid BeO from the Materials Project", "solid Na₄B₂O₅ from the Materials Project"]}, "opposite_growth": {"chemical_potentials_from_elements_at_0_K_eV": {"B": -0.09}, "in_equilibrium_with": ["solid BeO from the Materials Project", "solid Na₄B₂O₅ from the Materials Project", "solid B₆O from the Materials Project"], "adds_to_formation_energy_eV": 5.44}, "unpaired_electrons": {"+2": 1, "+1": 0, "0": 1, "-1": 0, "-2": 1, "-3": 0}, "capture_of_a_carrier": {"charge_before": 0, "captures": "electron", "zero_phonon_line_eV": 3.58, "relaxation_energy_eV": 2.56, "mean_phonon_energy_meV": 68, "huang_rhys_factor": null, "classical_barrier_to_nonradiative_capture_eV": 0.1, "emission_peak_if_radiative_eV": null, "emission_width_at_300_K_eV": null}}, "ground_state": {"method": "r²SCAN", "program": "our DFT code", "energy_above_hull_meV_per_atom": 0, "magnetic_order": "none"}, "notes_on_the_results": {"notes": ["Aligned by the mean electrostatic potential, HSE06's valence-band top lies 0.84 eV below r²SCAN's, and its conduction-band bottom 0.29 eV above r²SCAN's, whose gap is 5.63 eV with the supercell's settings. Unless it is said below, a deep level stays put while those edges move, so its depth changes by that edge's shift.", "At a charge of −3, one Na atom nearby moves 1.7 Å towards the site, and then has 4 O at 2.20 to 2.49 Å, while one other Na atom moves 1.2 Å towards the site. At a charge of −2, with one unpaired electron and 91% of the atoms' spin on two O, one Na atom nearby moves 1.4 Å towards the site, and then has 5 O at 2.23 to 2.69 Å, while one other Na atom moves 1.1 Å towards the site. At a charge of −1, its 3 nearest O (at first 1.35 to 1.41 Å away) move by up to 0.4 Å outwards and 0.1 Å inwards, and two O have formed a bond of 1.49 Å. At a charge of 0, with one unpaired electron and 78% of the atoms' spin on two O, one O atom nearby moves 1.2 Å, and then has 1 O at 1.39 Å. At a charge of +1, one O atom nearby moves 1.3 Å, into the empty site, and then has 2 O at 1.41 to 1.52 Å.", "At a charge of 0 the defect can capture an electron from the conduction-band bottom, which frees 3.58 eV. The atoms then move, by 8.5 amu^½ Å in mass-weighted distance, and give 2.56 eV to phonons, so the emission peaks at 1.02 eV. Of that relaxation, 0.56 eV is the correction for the cell's size, mostly for the ions' polarisation beyond it. The motion and its forces are only those within the cell. By the forces that set off that motion, the phonons' mean energy is 68 meV, and so the Huang–Rhys factor is 38. That makes the band 0.98 eV wide at half its height in the cold, and 1.06 eV at 300 K. The two states' parabolas cross 0.10 eV up, which is the classical barrier to capture without light. Any error in HSE06's gap passes into these energies. Stiff modes rule the phonons' mean energy, and far softer ones the atoms' motion, so that Huang–Rhys factor can't be trusted. By these energies so much of what the capture frees goes to phonons that it would hardly give light, so its peak and width are only for information. The electron is taken from its band's edge, though by this method it first traps itself in this crystal, by 0.39 eV, which would lower the zero-phonon line by as much. In our tests in GaN, this method's emission peaks were 0.15 to 0.9 eV too low.", "With the Fermi level at the valence-band top, the formation energy is 2.29 eV at a charge of +3. By these runs that charge is never stable, and in a larger cell the defect may not keep it.", "O₂ is taken as no richer than at 1000 K and 1 bar, and all else is at 0 K. With the Fermi level less than 1.35 eV below the conduction-band bottom its energy is below zero, so it would form until it had pushed the Fermi level back.", "The size correction reaches 3.6 eV, so the energy at a charge of −2 and −3 is less sure. The level (+2/+1) lies inside r²SCAN's own valence band, and would leave the gap if it moved with that edge to HSE06's. By this method, the last hole at a charge of +2 is bound hardly more deeply, if at all, than one that traps itself in the perfect crystal, which gains 1.08 eV with its self-interaction avoided. So it may belong or pass to the host, and that charge may not be stable. Its structure at a charge of +2 isn't described here, and may differ by bonds that are broken or made. Only the nearest neighbours are listed, so longer bonds may be left out. HSE06 often makes so wide a gap too narrow, by a few tenths of an eV or, in the widest, by over 2 eV, so levels may lie further from one edge or both than is given, and one just inside the true gap may be missed. The edges' error also passes into the formation energies of charged states, and of those with a shallow or localised carrier."], "on_the_method": {"known_error": "This sort of defect wasn't checked systematically, but donors' levels deeper than 0.1 eV were 0.4 eV from measured ones on average, and anion vacancies' 0.6 eV; formation energies were 0.5 eV off for Schottky and Frenkel pairs, nearly all in halides, and a like calculation of neutral oxygen vacancies was 0.8 eV off."}}, "run_times": {"this_property": ["Our DFT code, r²SCAN single point (20 atoms, 42 k-points): 16 s on 4 vCPUs (Intel Xeon).", "Our DFT code, HSE06 single point with band energies (20 atoms, 30 k-points, bands at 2 k-points): 78 s on 16 vCPUs (Intel Xeon).", "Our DFT code, r²SCAN single point with band energies (20 atoms, 108 k-points, bands at 4 k-points): 22 s on 4 vCPUs (Intel Xeon).", "Our DFT code, r²SCAN DFPT Γ-point phonons, permittivity and Born charges with their ground state (20 atoms, 42 k-points, further k-points of its own for the field's response): 41 s on 16 vCPUs (Intel Xeon).", "pydefect, finite-size charge corrections, 48 runs: 1 to 3 s each on 4 vCPUs, summing to 97 s.", "Its runs, timed or not, include those on the perfect crystal, and any on an element, but not those behind its hull of competing phases."]}}